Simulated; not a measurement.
{"formula": "Th2NiB10", "space_group": "Pbam", "property": "surface energy and work function", "of": {"face": "(2 0 1)", "termination": "2 B, with B at 0.12 Å beneath it as cut"}, "method": {"name": "r²SCAN on a slab", "program": "dft", "known_error": "In our r²SCAN tests, work functions were 0.2 eV too low on average and up to 0.7 (37 faces of 16 crystals), and five elements' mean surface energies within 21% of measurement; compounds' are untested."}, "notes": ["The slab has no spin, so any moment that Ni would take up at the face is left out.", "The surface stress is rough: in our test on one face of a metal, it went from 0.8 to 1.9 N/m with the mesh and the thickness.", "The slab is bare and stoichiometric. A learned potential (PET-OMat) chose its cut and starting positions, from which r²SCAN relaxed it. A reconstruction may have been missed, and no other thickness was tried.", "The values leave out spin–orbit coupling."], "values": {"surface_energy_J_per_m2": 1.74, "work_function_eV": 3.71, "tensile_surface_stress_averaged_over_directions_N_per_m": 1.7, "outer_atoms_move_out_from_slab_middle_A": {"B": -0.15}}, "structure": {"cell": {"a": 5.641, "b": 11.2, "c": 4.178}, "sites": [["Th", "4g", 0.1938, 0.3639, 0], ["Ni", "2b", 0, 0, 0.5], ["B", "4h", 0.0351, 0.1882, 0.5], ["B", "4h", 0.1254, 0.5405, 0.5], ["B", "4h", 0.1534, 0.697, 0.5], ["B", "8i", 0.2005, 0.1135, 0.2001]], "relaxed_in": "r²SCAN", "starting_structure": "a measured one from the Crystallography Open Database", "slab": {"atoms": 130, "thickness_A": 11.7, "surface_cell": {"a": 10.08, "b": 11.2, "gamma": 90.0}}}, "ground_state": {"method": "r²SCAN", "program": "dft", "energy_above_hull_meV_per_atom": 0, "magnetic_order": "none"}, "notes_on_the_results": {"notes": ["The cut breaks 35.4 Th–B (2.90 to 3.01 Å), 14.2 B–B (1.76 to 1.79 Å), 7.1 Ni–B (2.11 to 2.16 Å), 5.3 Th–Th (3.75 to 3.80 Å) and 3.5 Th–Ni (3.11 Å) bonds per nm², for the two new faces together."]}, "run_times": {"this_property": ["The learned potential PET-OMat, first guess at the structure, which DFT may not use (26 atoms): 13 s on 4 vCPUs (AMD EPYC).", "The learned potential PET-OMat, screening and relaxations of candidate slabs, 4 runs: from 56 s (at most 112 atoms, 1 face) to 5.5 min (at most 112 atoms, 12 faces) on 16 vCPUs, summing to 12 min.", "r²SCAN relaxation in a fixed cell, 4 runs (cell with vacuum): from 43 s (26 atoms, 63 k-points, 6 steps) to 4.1 min (104 atoms, 20 k-points, 6 steps) on 16 vCPUs (Intel Xeon), summing to 11 min.", "r²SCAN single point, 8 runs: from 40 s (26 atoms, 130 k-points, cell with vacuum) to 99 s (130 atoms, 30 k-points, cell with vacuum) on 16 vCPUs, summing to 8.0 min.", "Together these used 8.1 vCPU-hours.", "These runs were for 4 cuts of its faces together."]}}